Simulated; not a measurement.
{"formula": "La3MgC4", "space_group": "C2/m", "property": "electric field gradients and quadrupole couplings", "method": {"name": "r²SCAN", "program": "dft", "known_error": "In our tests on 74 crystals, 83 quadrupole couplings of various elements lay typically 10% from the measured ones, and within 25% four times in five, though small ones can be far off."}, "notes": ["The gradients are for atoms at rest. Vzz is the tensor's principal value of largest size. A coupling is the size of eQVzz/h, for the isotope's tabulated quadrupole moment Q (Stone, IAEA, INDC(NDS)-0833, 2021). A site's number counts its element's sites in the structure's order."], "caution": "Some of these results are doubtful; see the notes after them.", "values": {"sites": {"La1": {"Vzz_1e21_V_per_m2": 8.33, "asymmetry": 0.82, "Vzz_axis": "at 83° to its shortest bond (to C)", "isotope": "139La", "quadrupole_coupling_size_MHz": 41.5, "highest_NQR_line_MHz": 8.24}, "La2": {"Vzz_1e21_V_per_m2": 9.65, "asymmetry": 0.19, "Vzz_axis": "at 81° to its shortest bond (to C)", "isotope": "139La", "quadrupole_coupling_size_MHz": 48.1, "highest_NQR_line_MHz": 10.3}, "Mg": {"Vzz_1e21_V_per_m2": -1.58, "asymmetry": 0.24, "isotope": "25Mg", "quadrupole_coupling_size_MHz": 7.61, "highest_NQR_line_MHz": 2.26}, "C": {"Vzz_1e21_V_per_m2": -3.49, "asymmetry": 0.37}}}, "structure": {"cell": {"a": 6.367, "b": 14.329, "c": 4.019, "beta": 128.72}, "sites": [["La", "2a", 0, 0, 0], ["La", "4h", 0, 0.3176, 0.5], ["Mg", "2b", 0, 0.5, 0], ["C", "8j", 0.1363, 0.1306, 0.6562]], "relaxed_in": "r²SCAN", "starting_structure": "a calculated one from the Alexandria database"}, "ground_state": {"method": "r²SCAN", "program": "dft", "energy_above_hull_meV_per_atom": 116, "magnetic_order": "none"}, "notes_on_the_results": {"notes": ["At Mg and C, a coarser mesh of k-points may change the gradient by up to a quarter, or by 0.04 × 10²¹ V/m² where it is small.", "Where the asymmetry is near 1, Vzz's sign and axis say little."]}, "run_times": {"this_property": ["r²SCAN single point with electric field gradients, 2 runs (8 atoms): 19 s (1,440 k-points) and 59 s (2,940 k-points) on 16 vCPUs (Intel Xeon)."]}}